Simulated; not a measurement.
{"formula": "AuRhSnSe3", "space_group": "Cmcm", "property": "Mössbauer parameters", "of": {"nucleus": "197Au"}, "method": {"name": "r²SCAN", "program": "dft", "known_error": "Those of linear gold(I) were 11 to 38% too small, and those of square-planar gold(III) up to 1.9 mm/s off, most of all where the measured one is near zero."}, "notes": ["Spin–orbit coupling is left out, which can move the gradients at and beside Au and Sn. In our tests it moved some heavy elements' by next to nothing, and Bi's in Bi₂Se₃ by over half."], "values": {"sites": {"Au": {"isomer_shift_mm_per_s": null, "quadrupole_splitting_mm_per_s": -3.35, "Vzz_1e21_V_per_m2": -31.2, "asymmetry": 0.28, "Vzz_axis": "along c"}}}, "structure": {"cell": {"a": 3.803, "b": 14.764, "c": 9.831}, "sites": [["Au", "4c", 0, 0.3168, 0.25], ["Rh", "4a", 0, 0, 0], ["Sn", "4c", 0, 0.6784, 0.25], ["Se", "4c", 0, 0.0442, 0.25], ["Se", "8f", 0, 0.3899, 0.0207]], "relaxed_in": "r²SCAN", "starting_structure": "a calculated one from the Open Quantum Materials Database"}, "ground_state": {"method": "r²SCAN", "program": "dft", "energy_above_hull_meV_per_atom": 90, "magnetic_order": "none"}, "notes_on_the_results": {"notes": ["The parameters are for atoms at rest. Velocities are for the γ ray of 77.3 keV. The splitting has the sign of eQVzz, for the ground level's tabulated quadrupole moment Q of +547 mb (Stone, IAEA, INDC(NDS)-0833, 2021).", "At Au the isomer shift comes out as +1.60 mm/s.", "By Löwdin's projections in the DFT code, Au's d orbitals hold 9.68 electrons, and dxy + dx²−y² − (dxz + dyz)/2 − dz² is +0.06, with z along the axis of Vzz. These counts move charge from anions to cations, so they compare only between sites with like neighbours, and to about 0.03 electron. A positive imbalance makes Vzz more positive, but uneven p orbitals, which aren't counted, often outweigh it.", "The isomer shift is against a source in Pt, from the density at the nucleus by a straight line that is fitted to the measured shifts of 12 sites. It misses those by nearly a fifth of their range, so the shift isn't given as a value."]}, "run_times": {"this_property": ["r²SCAN single point with electric field gradients (12 atoms, 800 k-points): 4.0 min on 4 vCPUs (Intel Xeon).", "r²SCAN single point with electric field gradients on a coarser k-mesh as a check (12 atoms, 320 k-points): 41 s on 4 vCPUs (Intel Xeon).", "r²SCAN single point (12 atoms, 320 k-points): 17 s on 16 vCPUs (AMD EPYC).", "Together these used 23 vCPU-minutes."]}}